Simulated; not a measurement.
{"formula": "C9H20N2O4", "space_group": "P2_1", "property": "refractive index and optical absorption", "method": {"name": "r²SCAN+rVV10 by independent particles, moved to HSE06's gap, without excitons, local fields, phonons or spin–orbit coupling", "program": "dft", "known_error": "In our tests on three crystals of molecules or rare-gas atoms the refractive index was 6 to 9% too high, partly because their relaxed cells are denser than the measured ones."}, "notes": ["The onsets rest on HSE06's gap, which is too narrow in such crystals, and leave out excitons, which lower a real edge and so take back much of that error, or reverse it. In our two tests, that gap lay 0.3 and 0.4 eV above the measured edge of absorption.", "Coordinates of k are in the reciprocal axes of the conventional cell.", "The remaining notes are on the crystal's structure and ground state.", "In a crystal of molecules, the gap in r²SCAN+rVV10 was typically 35 to 45% narrower than by G₀W₀ in our tests."], "values": {"refractive_index_at_long_wavelengths": 1.57, "electronic_permittivity": 2.47, "refractive_index_at_589_nm": 1.58, "refractive_index_at_589_nm_by_polarisation": {"nearly perpendicular to the ab plane": 1.56, "along b": 1.59, "at 8° from a": 1.6}, "birefringence_at_long_wavelengths": 0.043, "birefringence_at_589_nm": 0.045, "abbe_number": 67, "onset_of_direct_absorption_at_1_per_μm_eV": 6.91, "onset_above_band_gap_eV": 0.16, "onset_of_direct_absorption_at_10_per_μm_eV": 7.59, "direct_absorption_at_589_nm_per_μm": 0, "efficiency_of_an_ideal_solar_cell_0.5_μm_thick_by_direct_absorption_percent": 0.0}, "structure": {"cell": {"a": 9.842, "b": 4.68, "c": 12.6, "beta": 108.83}, "sites": [["C", "2a", 0.0096, 0.0232, 0.1281], ["C", "2a", 0.0487, 0.5699, 0.6897], ["C", "2a", 0.0699, 0.6898, 0.8066], ["C", "2a", 0.1343, 0.7514, 0.6332], ["C", "2a", 0.3108, 0.5662, 0.102], ["C", "2a", 0.3621, 0.5, 0.3527], ["C", "2a", 0.428, 0.1808, 0.8522], ["C", "2a", 0.457, 0.6772, 0.3021], ["C", "2a", 0.4586, 0.5448, 0.1907], ["H", "2a", 0.0066, 0.6204, 0.9538], ["H", "2a", 0.0285, 0.3027, 0.8855], ["H", "2a", 0.0338, 0.9123, 0.7971], ["H", "2a", 0.0834, 0.3481, 0.6928], ["H", "2a", 0.1111, 0.0485, 0.4633], ["H", "2a", 0.1249, 1.0159, 0.1725], ["H", "2a", 0.1512, 0.2747, 0.3708], ["H", "2a", 0.1622, 0.9144, 0.3578], ["H", "2a", 0.1853, 0.6911, 0.8519], ["H", "2a", 0.2263, 0.48, 0.1314], ["H", "2a", 0.284, 0.7895, 0.0783], ["H", "2a", 0.3097, 0.4499, 0.0265], ["H", "2a", 0.3191, 0.1499, 0.7948], ["H", "2a", 0.3354, 0.3456, 0.6328], ["H", "2a", 0.3456, -0.0158, 0.6174], ["H", "2a", 0.4001, 0.2144, 0.5348], ["H", "2a", 0.4186, 0.8974, 0.2905], ["H", "2a", 0.4332, 0.0848, 0.9326], ["H", "2a", 0.446, 0.4108, 0.865], ["H", "2a", 0.4865, 0.3189, 0.208], ["O", "2a", 0.0742, 0.9708, 0.5824], ["O", "2a", 0.2337, 0.5783, 0.3335], ["O", "2a", 0.2622, 0.6775, 0.647], ["O", "2a", 0.4189, 0.282, 0.4068], ["N", "2a", 0.1055, 0.0784, 0.3796], ["N", "2a", 0.3956, 0.1804, 0.6155]], "relaxed_in": "r²SCAN+rVV10", "starting_structure": "a measured one from the Crystallography Open Database"}, "ground_state": {"method": "r²SCAN+rVV10", "program": "dft", "energy_above_hull_meV_per_atom": 71, "magnetic_order": "none"}, "notes_on_the_results": {"notes": ["Every transition is moved up by 1.30 eV, which makes the least direct gap 6.80 eV, as in HSE06. The band gap in HSE06 is 6.75 eV, and without phonons nothing is absorbed between the two.", "The transition across r²SCAN+rVV10's least direct gap, at the zone-boundary point k = (0.5, 0, 0), is weak: its Kane energy 2|p|²/m is 0.01 eV, as a mean over polarisations. That is summed over the 2 transitions within about 0.03 eV of the lowest. The first transition at that point whose mean Kane energy is 1 eV or more lies 0.89 eV higher.", "The polarisations' onsets lie close together: their spread, from where one reaches 1 per μm to where all do, is 0.04 eV.", "Up to 14 eV, the mean ε₂, smoothed by 0.1 eV, has peaks of 1.8 at 7.9 eV and 1.9 at 10.5 eV."]}, "run_times": {"this_property": ["HSE06 single point with band energies (70 atoms, 12 k-points, bands at 8 k-points): 79 s on 16 vCPUs (Intel Xeon).", "r²SCAN+rVV10 single point with independent-particle optics (70 atoms, 36 k-points, 18-point k-mesh for the optics, 238 bands, k·p interpolation between the k-points): 74 s on 16 vCPUs (Intel Xeon).", "r²SCAN+rVV10 single point with independent-particle optics (70 atoms, 36 k-points, 1 k-point for the optics, 105 empty bands): 43 s on 16 vCPUs (Intel Xeon).", "Together these used 52 vCPU-minutes."]}}